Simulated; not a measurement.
{"formula": "Ca3La2Pt4", "space_group": "P2_1/c", "property": "orbital make-up of the electronic states", "method": {"name": "r²SCAN, with Löwdin's projections of the states", "program": "our DFT code", "known_error": "In our tests on 61 crystals, our DFT code and VASP agreed within 0.05 eV on a centre and 1 point on a share nine times in ten, but another choice of orbitals often changes a share by 10 to 60% of itself, and typically moves a centre by 0.1 eV, or by 0.3 for an early metal's d and 0.7 for a metal's p."}, "notes": ["Our DFT code projects the states on free atoms' orbitals, made orthogonal by Löwdin's method, and our own script averages over energy, so counts and shares are approximate.", "A shell's centre is the mean energy of the middle 80% of its filled states, over all its element's atoms, and its marks are the means around their 10% and 90% points. Its count includes its share of the bonds, so a formally empty shell has one too.", "Energies are from the Fermi level, and states are counted down to −12 eV, or −17 for La 5d. A shell may have gaps between its marks, so its centre is a mean and needn't be a level. Weight in a distant band can pull a mark far out, and the centre too.", "Densities of states are of both spins, and are converged to about 5%, except beside narrow peaks and in dips. Those at the Fermi level are averaged over about 0.1 eV, so beside a steep edge they take in its tail.", "The rest of the states lies in shells that aren't named, such as most elements' outer s, or in no orbital, as between the atoms. Most metals' empty p shells aren't projected on, so their neighbours' counts and shares take in part of that weight.", "The empty d shell of Ca is projected on for the shares, and not for the counts.", "The d shells of Ca and La are wide enough to take in part of the neighbours' states, so their weight in the filled states and at the Fermi level can be too high.", "The f shell of La is empty in the free atom, so its count is mixed in from other states, and its weight in the filled states and at the Fermi level depends much on the projection.", "These states are calculated without spin–orbit coupling, which would split Pt 5d."], "structure": {"cell": {"a": 7.871, "b": 7.857, "c": 7.542, "beta": 108.54}, "sites": [["Ca", "2a", 0, 0, 0], ["Ca", "4e", 0.2488, 0.177, 0.7552], ["La", "4e", 0.3083, 0.683, 0.9288], ["Pt", "4e", 0.027, 0.6309, 0.1284], ["Pt", "4e", 0.4233, 0.0257, 0.1512]], "relaxed_in": "r²SCAN", "starting_structure": "a calculated one from the Alexandria database"}, "values": {"filled_shells": {"La 5d": {"electrons_per_atom": 2.1, "centre_eV": -2.64, "lower_mark_eV": -4.4, "upper_mark_eV": -0.3}, "La 4f": {"electrons_per_atom": 0.2, "centre_eV": -2.46, "lower_mark_eV": -3.8, "upper_mark_eV": -0.4}, "Pt 5d": {"electrons_per_atom": 9.3, "centre_eV": -3.2, "lower_mark_eV": -4.0, "upper_mark_eV": -2.3}}, "states_at_the_fermi_level_per_eV_per_atom": 0.35, "mean_states_per_eV_per_atom_in_ranges_from_the_fermi_level": {"−1.5 to 0 eV": 0.3, "−0.3 to 0 eV": 0.41, "0 to 0.3 eV": 0.5, "0 to 1.5 eV": 0.86}, "shares_at_the_fermi_level_percent": {"La 5d": 36, "Ca 3d": 19, "Pt 5d": 10, "La 4f": 3, "the rest": 33}, "states_at_the_fermi_level_per_eV_per_atom_of_its_element": {"Ca 3d": 0.19, "La 5d": 0.55, "La 4f": 0.052, "Pt 5d": 0.076}}, "ground_state": {"method": "r²SCAN", "program": "our DFT code", "energy_above_hull_meV_per_atom": 0, "magnetic_order": "none"}, "notes_on_the_results": {"notes": ["Within 1.5 eV of the Fermi level the density of states, per eV and atom and averaged over about 0.1 eV, is highest (1.41) at the upper end of that range. Unaveraged, it is under 0.002, as in a gap or a very light band, from about −1.53 to −1.33 eV."]}, "run_times": {"this_property": ["Our DFT code, r²SCAN single point with density of states, 2 runs (18 atoms, 5×5×5 k-mesh, 9×9×9 k-mesh for the density of states): 1.8 to 3.9 min each on 16 vCPUs.", "Of these, the runs added for the analysis of the shells (methods run: r²SCAN) used 29 vCPU-minutes.", "Of these, the runs added for the analysis of the Fermi level (methods run: r²SCAN) used 62 vCPU-minutes.", "A calculation may also rest on runs that weren't added for it."]}}